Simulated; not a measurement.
{"pair": "Ni–La", "atomic_numbers": [28, 57], "series": ["Short-range repulsion between Ni and another atom", "Short-range repulsion between La and another atom"], "about": "The energy of two neutral atoms as they're pushed together, over that of the separate atoms in the same method. It sets how an ion scatters and slows in plasma etching, sputtering and implantation. Each value is that of the lowest electronic state found with the nuclei at rest. A real collision can be too fast to stay in that state, and can eject electrons, and in a solid the neighbours change the last few eV.", "method": "All-electron calculations in PySCF, spin-unrestricted, with scalar relativity (spin-free X2C), Gaussian nuclei, density fitting and no spin–orbit coupling. The basis is Dyall's uncontracted all-electron triple-zeta one, to which we added even-tempered diffuse functions, and d and f functions in its gaps. It has no counterpoise correction. Of the functionals, r²SCAN is the main one, and only ωB97M-V has a term for dispersion.", "search": "At each distance r²SCAN searched the spins and the numbers of filled σ, π, δ and φ orbitals, in the like double-zeta basis, with real orbitals and the symmetry C2v. It moved one electron at a time, tried the neighbouring distances' configurations and orbitals, and tried opposite spins on the two atoms. The other methods ranked up to twelve of its configurations within 2 eV of its lowest, in that basis. Its own lowest few and each of theirs were then run in the triple-zeta basis, where each method gives its lowest. They all start from r²SCAN's orbitals, so they can miss a state that it puts higher or lacks, as where Hartree–Fock would part the two spins further, or slide into another of the same symmetry. No solution's stability was tested, so one may be a saddle point, and too high. For each free atom, up to eight within 2 eV were run in every method. A d-block atom was also run from every high-spin filling of its s and d orbitals, and of their hybrids. Under about 100 eV, Hartree–Fock then made a like search of its own for the pair, and gives the lower of its two results. MP2 and CCSD(T) weren't run on that search's states.", "correlated_methods": "CCSD(T) is unrestricted MP2 in the triple-zeta basis, plus the difference between CCSD(T) and MP2 in the double-zeta one, without its highest empty orbitals. For the pair it's the lowest over the configurations that are lowest in r²SCAN, ωB97M-V or MP2. A run with an amplitude over 0.6 has broken down, and isn't counted, for the pair or for an atom. CCSD(T) also needs the same Hartree–Fock determinant in both bases. So under 100 eV it isn't given where a jump in the difference between their MP2 correlation energies suggests otherwise, as at about 0.2% of points. MP2 and CCSD(T) correlate the outer 21 of the 85 electrons, and are given only at distances where a gap still lies between those and the rest. In MP2 tests of four heavy pairs that freeze shallow shells, that raised the repulsion by up to 4% at 20 to 110 eV, and by up to 16% at a few eV.", "formulas": "ZBL, Kr–C and Molière aren't calculations of this pair. They're the general screened Coulomb formulas that simulators of sputtering and implantation use, with the last two on Firsov's screening length, as in SDTrimSP's manual (Mutzke et al., report IPP 2019-02).", "numerical_checks": "A sample of 89 pairs was searched again, about twice as widely. Atoms with open d shells are the hardest to search, and there is one such atom in 39 of those pairs, and two in 14. Of the sample's 1845 distances, the second search was over 0.05 eV lower at 5 (at worst by 0.08 eV, for Mg–La at 2.2 Å, or 4% of its energy of 2.11 eV), and the first at 4 (at worst by 0.12 eV, for Br–Zr at 2 Å, or 7.1% of its energy of -1.67 eV). At 24 test geometries of 12 pairs, a much finer grid, exact integrals on the same density, and dropping fewer nearly dependent functions each moved r²SCAN's repulsion by at most 0.004 eV, and at most 0.7%.", "lab_check": "This sort of pair hasn't been checked against measurements, which we have only for pairs of noble gases. Pairs of noble gases missed our check against 26 curves of 14 pairs, which were fitted to the scattering of fast beams between 1954 and 1974, and mostly come from one review (Leonas, Sov. Phys. Usp. 15, 266 (1973)). At the middles of those curves, from 0.4 to 78 eV, r²SCAN's closest approach is off by a mean 5.4% (the mark was 5%, the signed mean is +3.7% and the worst 13%), CCSD(T)'s by 5.4% and the ZBL formula's by 9.7%. In its changes between pairs, of a mean 0.61 Å, r²SCAN is off by 21% (the mark was a third), with the right sign in 219 of the 222 over 0.1 Å.", "doubts": ["CCSD(T) puts the free La atom's configuration that is lowest in r²SCAN 0.4 eV over another. So the two methods' curves end in unlike atoms, and r²SCAN's last few eV are less sure, as are the formulas' errors against them.", "Some of these results are doubtful; see the notes after them."], "free_atoms_in_r²SCAN": {"Ni": {"spin": 2, "highest_filled_level_eV": -5.01}, "La": {"spin": 3, "highest_filled_level_eV": -2.94, "spin_in_other_methods": {"LDA": 1, "PBE0": 1, "ωB97M-V": 1, "MP2": 1, "CCSD(T)": 1}}}, "energies_eV": [{"distance_Å": 0.3, "r²SCAN": 9457.5, "LDA": 9433.0, "PBE0": 9452.4, "ωB97M-V": 9457.7, "Hartree–Fock": 9472.9, "ZBL": 9897.3, "Kr–C": 9421.0, "Molière": 9973.7}, {"distance_Å": 0.35, "r²SCAN": 6347.2, "LDA": 6326.8, "PBE0": 6343.8, "ωB97M-V": 6348.5, "Hartree–Fock": 6363.1, "ZBL": 6639.3, "Kr–C": 6313.7, "Molière": 6988.8}, {"distance_Å": 0.4, "r²SCAN": 4436.2, "LDA": 4419.3, "PBE0": 4434.2, "ωB97M-V": 4438.3, "Hartree–Fock": 4453.6, "ZBL": 4609.2, "Kr–C": 4368.4, "Molière": 5051.0}, {"distance_Å": 0.45, "r²SCAN": 3111.4, "LDA": 3098.6, "PBE0": 3110.1, "ωB97M-V": 3113.7, "Hartree–Fock": 3123.8, "MP2": 3119.4, "CCSD(T)": 3119.9, "ZBL": 3288.9, "Kr–C": 3101.3, "Molière": 3731.8}, {"distance_Å": 0.5, "r²SCAN": 2216.5, "LDA": 2206.1, "PBE0": 2215.5, "ωB97M-V": 2218.6, "Hartree–Fock": 2227.4, "MP2": 2223.1, "CCSD(T)": 2223.7, "ZBL": 2399.9, "Kr–C": 2249.3, "Molière": 2802.2}, {"distance_Å": 0.6, "r²SCAN": 1210.0, "LDA": 1202.0, "PBE0": 1210.4, "ωB97M-V": 1212.8, "Hartree–Fock": 1223.7, "MP2": 1216.5, "CCSD(T)": 1217.8, "ZBL": 1346.4, "Kr–C": 1245.5, "Molière": 1635.1}, {"distance_Å": 0.7, "r²SCAN": 699.7, "LDA": 693.3, "PBE0": 699.9, "ωB97M-V": 702.2, "Hartree–Fock": 711.5, "MP2": 705.5, "CCSD(T)": 706.9, "ZBL": 796.0, "Kr–C": 727.1, "Molière": 984.7}, {"distance_Å": 0.8, "r²SCAN": 409.0, "LDA": 403.8, "PBE0": 409.6, "ωB97M-V": 411.1, "Hartree–Fock": 420.5, "MP2": 413.1, "CCSD(T)": 414.7, "ZBL": 489.3, "Kr–C": 441.2, "Molière": 606.1}, {"distance_Å": 0.9, "r²SCAN": 237.9, "LDA": 233.6, "PBE0": 238.8, "ωB97M-V": 239.8, "Hartree–Fock": 248.9, "MP2": 240.3, "CCSD(T)": 242.3, "ZBL": 310.1, "Kr–C": 275.6, "Molière": 379.1}, {"distance_Å": 1.0, "r²SCAN": 139.2, "LDA": 135.6, "PBE0": 140.2, "ωB97M-V": 140.9, "Hartree–Fock": 149.3, "MP2": 140.8, "CCSD(T)": 142.6, "ZBL": 201.6, "Kr–C": 175.8, "Molière": 240.1}, {"distance_Å": 1.1, "r²SCAN": 82.44, "LDA": 79.27, "PBE0": 83.38, "ωB97M-V": 83.98, "Hartree–Fock": 91.81, "MP2": 83.6, "CCSD(T)": 85.15, "ZBL": 133.9, "Kr–C": 114.0, "Molière": 153.7}, {"distance_Å": 1.2, "r²SCAN": 48.92, "LDA": 46.05, "PBE0": 49.86, "ωB97M-V": 50.34, "Hartree–Fock": 57.82, "MP2": 49.57, "CCSD(T)": 51.22, "ZBL": 90.69, "Kr–C": 74.88, "Molière": 99.15}, {"distance_Å": 1.3, "r²SCAN": 28.47, "LDA": 25.82, "PBE0": 29.42, "ωB97M-V": 29.84, "Hartree–Fock": 37.09, "MP2": 28.21, "CCSD(T)": 30.42, "ZBL": 62.51, "Kr–C": 49.65, "Molière": 64.42}, {"distance_Å": 1.4, "r²SCAN": 15.72, "LDA": 13.23, "PBE0": 16.69, "ωB97M-V": 17.08, "Hartree–Fock": 24.2, "MP2": 14.96, "CCSD(T)": 17.43, "ZBL": 43.79, "Kr–C": 33.18, "Molière": 42.11}, {"distance_Å": 1.5, "r²SCAN": 7.754, "LDA": 5.395, "PBE0": 8.751, "ωB97M-V": 9.128, "Hartree–Fock": 16.19, "MP2": 6.577, "CCSD(T)": 9.279, "ZBL": 31.13, "Kr–C": 22.31, "Molière": 27.66}, {"distance_Å": 1.6, "r²SCAN": 2.853, "LDA": 0.599, "PBE0": 3.874, "ωB97M-V": 4.249, "Hartree–Fock": 11.3, "MP2": 1.359, "CCSD(T)": 4.23, "ZBL": 22.43, "Kr–C": 15.08, "Molière": 18.25}, {"distance_Å": 1.8, "r²SCAN": -1.769, "LDA": -3.967, "PBE0": -0.738, "ωB97M-V": -0.43, "Hartree–Fock": 6.77, "MP2": -3.557, "CCSD(T)": -0.625, "ZBL": 12.07, "Kr–C": 6.983, "Molière": 8.039}, {"distance_Å": 2.0, "r²SCAN": -3.284, "LDA": -5.402, "PBE0": -2.281, "ωB97M-V": -1.928, "Hartree–Fock": 4.276, "MP2": -4.857, "CCSD(T)": -2.15, "ZBL": 6.751, "Kr–C": 3.276, "Molière": 3.585}], "closest_approach": {"about": "The turning point of a head-on collision with that energy in the centre-of-mass frame, by interpolating each method's energies.", "values": [{"energy_eV": 1, "distance_Å": {"r²SCAN": 1.658, "LDA": 1.589, "PBE0": 1.698, "ωB97M-V": 1.712, "MP2": 1.61, "CCSD(T)": 1.705, "ZBL": 2.731, "Kr–C": 2.319, "Molière": 2.321}, "formulas'_errors_in_%_of_r²SCAN's_distance": {"ZBL": 64.8, "Kr–C": 39.9, "Molière": 40.0}, "of_the_methods_but_Hartree–Fock": {"spread_in_%_of_r²SCAN's_distance": 7.4, "against_ZBL": "all stop the atoms closer together"}}, {"energy_eV": 3, "distance_Å": {"r²SCAN": 1.596, "LDA": 1.543, "PBE0": 1.625, "ωB97M-V": 1.636, "MP2": 1.562, "CCSD(T)": 1.634, "ZBL": 2.298, "Kr–C": 2.023, "Molière": 2.044}, "formulas'_errors_in_%_of_r²SCAN's_distance": {"ZBL": 44.0, "Kr–C": 26.8, "Molière": 28.1}, "of_the_methods_but_Hartree–Fock": {"spread_in_%_of_r²SCAN's_distance": 5.8, "against_ZBL": "all stop the atoms closer together"}}, {"energy_eV": 10, "distance_Å": {"r²SCAN": 1.467, "LDA": 1.436, "PBE0": 1.481, "ωB97M-V": 1.486, "Hartree–Fock": 1.642, "MP2": 1.453, "CCSD(T)": 1.489, "ZBL": 1.863, "Kr–C": 1.706, "Molière": 1.746}, "formulas'_errors_in_%_of_r²SCAN's_distance": {"ZBL": 27.1, "Kr–C": 16.3, "Molière": 19.1}, "of_the_methods_but_Hartree–Fock": {"spread_in_%_of_r²SCAN's_distance": 3.6, "against_ZBL": "all stop the atoms closer together"}}, {"energy_eV": 30, "distance_Å": {"r²SCAN": 1.291, "LDA": 1.275, "PBE0": 1.296, "ωB97M-V": 1.299, "Hartree–Fock": 1.349, "MP2": 1.29, "CCSD(T)": 1.303, "ZBL": 1.511, "Kr–C": 1.425, "Molière": 1.481}, "formulas'_errors_in_%_of_r²SCAN's_distance": {"ZBL": 17.1, "Kr–C": 10.4, "Molière": 14.7}, "of_the_methods_but_Hartree–Fock": {"spread_in_%_of_r²SCAN's_distance": 2.1, "against_ZBL": "all stop the atoms closer together"}}, {"energy_eV": 100, "distance_Å": {"r²SCAN": 1.063, "LDA": 1.057, "PBE0": 1.065, "ωB97M-V": 1.066, "Hartree–Fock": 1.082, "MP2": 1.066, "CCSD(T)": 1.069, "ZBL": 1.174, "Kr–C": 1.131, "Molière": 1.198}, "formulas'_errors_in_%_of_r²SCAN's_distance": {"ZBL": 10.5, "Kr–C": 6.4, "Molière": 12.7}, "of_the_methods_but_Hartree–Fock": {"spread_in_%_of_r²SCAN's_distance": 1.1, "against_ZBL": "all stop the atoms closer together"}}, {"energy_eV": 300, "distance_Å": {"r²SCAN": 0.857, "LDA": 0.854, "PBE0": 0.858, "ωB97M-V": 0.858, "Hartree–Fock": 0.864, "MP2": 0.859, "CCSD(T)": 0.86, "ZBL": 0.908, "Kr–C": 0.882, "Molière": 0.951}, "formulas'_errors_in_%_of_r²SCAN's_distance": {"ZBL": 5.9, "Kr–C": 2.8, "Molière": 10.9}, "of_the_methods_but_Hartree–Fock": {"spread_in_%_of_r²SCAN's_distance": 0.7, "against_ZBL": "all stop the atoms closer together"}}, {"energy_eV": 1000, "distance_Å": {"r²SCAN": 0.634, "LDA": 0.633, "PBE0": 0.634, "ωB97M-V": 0.635, "Hartree–Fock": 0.636, "MP2": 0.635, "CCSD(T)": 0.635, "ZBL": 0.656, "Kr–C": 0.64, "Molière": 0.697}, "formulas'_errors_in_%_of_r²SCAN's_distance": {"ZBL": 3.4, "Kr–C": 0.9, "Molière": 9.9}, "of_the_methods_but_Hartree–Fock": {"spread_in_%_of_r²SCAN's_distance": 0.4, "against_ZBL": "all stop the atoms closer together"}}, {"energy_eV": 3000, "distance_Å": {"r²SCAN": 0.4553, "LDA": 0.4547, "PBE0": 0.4552, "ωB97M-V": 0.4554, "Hartree–Fock": 0.4559, "MP2": 0.4555, "CCSD(T)": 0.4556, "ZBL": 0.4643, "Kr–C": 0.455, "Molière": 0.4879}, "formulas'_errors_in_%_of_r²SCAN's_distance": {"ZBL": 2.0, "Kr–C": -0.1, "Molière": 7.2}, "of_the_methods_but_Hartree–Fock": {"spread_in_%_of_r²SCAN's_distance": 0.2, "against_ZBL": "all stop the atoms closer together"}}]}, "momentum_transfer_cross_section": {"about": "The classical scattering integral of 1 − cos θ over the impact area, at that energy in the centre-of-mass frame, by our own quadrature. A calculated curve counts only where it's positive, so the pair's attraction is left out. The nuclear stopping is the energy that the moving atom loses to one at rest, integrated over the impact area, and so is that area times half its loss in a head-on collision. It's for the elements' mean masses, and leaves out electronic stopping.", "values": [{"energy_eV": 100, "area_Å²": {"r²SCAN": 4.04, "LDA": 3.99, "PBE0": 4.06, "ωB97M-V": 4.07, "MP2": 4.07, "CCSD(T)": 4.09, "ZBL": 5.04, "Kr–C": 4.63, "Molière": 5.12}, "formulas'_errors_in_%_of_r²SCAN's_area": {"ZBL": 24.6, "Kr–C": 14.5, "Molière": 26.7}, "nuclear_stopping": {"Ni on La": {"energy_in_the_laboratory_eV": 142, "eV_Å²": {"r²SCAN": 240.0, "ZBL": 299.0}}, "La on Ni": {"energy_in_the_laboratory_eV": 337, "eV_Å²": {"r²SCAN": 569.0, "ZBL": 709.0}}}}, {"energy_eV": 300, "area_Å²": {"r²SCAN": 2.68, "LDA": 2.67, "PBE0": 2.69, "ωB97M-V": 2.69, "MP2": 2.7, "CCSD(T)": 2.7, "ZBL": 3.08, "Kr–C": 2.9, "Molière": 3.33}, "formulas'_errors_in_%_of_r²SCAN's_area": {"ZBL": 14.7, "Kr–C": 8.0, "Molière": 24.0}, "nuclear_stopping": {"Ni on La": {"energy_in_the_laboratory_eV": 427, "eV_Å²": {"r²SCAN": 478.0, "ZBL": 549.0}}, "La on Ni": {"energy_in_the_laboratory_eV": 1010, "eV_Å²": {"r²SCAN": 1130.0, "ZBL": 1300.0}}}}, {"energy_eV": 1000, "area_Å²": {"r²SCAN": 1.55, "LDA": 1.55, "PBE0": 1.55, "ωB97M-V": 1.55, "MP2": 1.56, "CCSD(T)": 1.56, "ZBL": 1.67, "Kr–C": 1.59, "Molière": 1.88}, "formulas'_errors_in_%_of_r²SCAN's_area": {"ZBL": 7.4, "Kr–C": 2.2, "Molière": 20.9}, "nuclear_stopping": {"Ni on La": {"energy_in_the_laboratory_eV": 1423, "eV_Å²": {"r²SCAN": 922.0, "ZBL": 990.0}}, "La on Ni": {"energy_in_the_laboratory_eV": 3367, "eV_Å²": {"r²SCAN": 2180.0, "ZBL": 2340.0}}}}, {"energy_eV": 3000, "area_Å²": {"r²SCAN": 0.83, "LDA": 0.827, "PBE0": 0.829, "ωB97M-V": 0.83, "MP2": 0.832, "CCSD(T)": 0.831, "ZBL": 0.872, "Kr–C": 0.836, "Molière": 0.982}, "formulas'_errors_in_%_of_r²SCAN's_area": {"ZBL": 5.1, "Kr–C": 0.7, "Molière": 18.4}, "nuclear_stopping": {"Ni on La": {"energy_in_the_laboratory_eV": 4268, "eV_Å²": {"r²SCAN": 1480.0, "ZBL": 1550.0}}, "La on Ni": {"energy_in_the_laboratory_eV": 10100, "eV_Å²": {"r²SCAN": 3500.0, "ZBL": 3680.0}}}}]}, "electronic_states": {"about": "In r²SCAN. The screening is the energy as a share of the bare nuclei's repulsion. The spin is the excess of electrons with one spin over those with the other, or 2S. Where S² is well over S(S + 1), the determinant mixes several spin states, and its spin needn't be the true ground state's. Other methods' spins are given where their lowest configuration's differs. A dipole is positive if the second atom's end is. The next configuration's energy is over the lowest's, and is given only where one that was run lies within 1 eV. It has to differ in its numbers of σ, π, δ or φ electrons, or of doubly filled orbitals.", "values": [{"distance_Å": 0.3, "screening": 0.123, "electrons": "32 σ, 36 π, 13 δ, 4 φ", "spin": 1, "S²": 0.75, "highest_filled_level_eV": -3.14, "dipole_D": 0.26, "starts_tried": 11}, {"distance_Å": 0.35, "screening": 0.0967, "electrons": "32 σ, 36 π, 13 δ, 4 φ", "spin": 1, "S²": 0.75, "highest_filled_level_eV": -3.23, "dipole_D": 0.47, "starts_tried": 10}, {"distance_Å": 0.4, "screening": 0.0772, "electrons": "32 σ, 36 π, 13 δ, 4 φ", "spin": 1, "S²": 0.75, "highest_filled_level_eV": -2.49, "dipole_D": 0.13, "starts_tried": 15}, {"distance_Å": 0.45, "screening": 0.0609, "electrons": "33 σ, 36 π, 13 δ, 3 φ", "spin": 3, "S²": 3.76, "highest_filled_level_eV": -3.28, "dipole_D": 0.19, "spin_in_other_methods": {"Hartree–Fock": 5}, "starts_tried": 30}, {"distance_Å": 0.5, "screening": 0.0482, "electrons": "33 σ, 36 π, 14 δ, 2 φ", "spin": 5, "S²": 8.75, "highest_filled_level_eV": -3.52, "dipole_D": -0.08, "next_configuration_eV": 0.81, "starts_tried": 29}, {"distance_Å": 0.6, "screening": 0.0316, "electrons": "34 σ, 36 π, 14 δ, 1 φ", "spin": 3, "S²": 3.76, "highest_filled_level_eV": -1.83, "dipole_D": -1.26, "spin_in_other_methods": {"Hartree–Fock": 1, "MP2": 1, "CCSD(T)": 1}, "next_configuration_eV": 0.39, "starts_tried": 27}, {"distance_Å": 0.7, "screening": 0.0213, "electrons": "35 σ, 36 π, 14 δ", "spin": 3, "S²": 3.75, "highest_filled_level_eV": -2.5, "dipole_D": 1.58, "next_configuration_eV": 0.32, "starts_tried": 28}, {"distance_Å": 0.8, "screening": 0.0142, "electrons": "36 σ, 36 π, 13 δ", "spin": 1, "S²": 0.78, "highest_filled_level_eV": -2.79, "dipole_D": 1.29, "next_configuration_eV": 0.43, "starts_tried": 17}, {"distance_Å": 0.9, "screening": 0.00932, "electrons": "36 σ, 37 π, 12 δ", "spin": 1, "S²": 0.81, "highest_filled_level_eV": -2.46, "dipole_D": 2.67, "next_configuration_eV": 0.26, "starts_tried": 20}, {"distance_Å": 1.0, "screening": 0.00606, "electrons": "36 σ, 37 π, 12 δ", "spin": 1, "S²": 0.78, "highest_filled_level_eV": -2.6, "dipole_D": 3.72, "next_configuration_eV": 0.72, "starts_tried": 14}, {"distance_Å": 1.1, "screening": 0.00395, "electrons": "36 σ, 37 π, 12 δ", "spin": 1, "S²": 0.78, "highest_filled_level_eV": -2.78, "dipole_D": 4.65, "next_configuration_eV": 0.47, "starts_tried": 14}, {"distance_Å": 1.2, "screening": 0.00255, "electrons": "36 σ, 37 π, 12 δ", "spin": 1, "S²": 0.78, "highest_filled_level_eV": -2.89, "dipole_D": 5.21, "next_configuration_eV": 0.25, "starts_tried": 36}, {"distance_Å": 1.3, "screening": 0.00161, "electrons": "36 σ, 37 π, 12 δ", "spin": 1, "S²": 0.78, "highest_filled_level_eV": -2.94, "dipole_D": 5.42, "next_configuration_eV": 0.13, "starts_tried": 36}, {"distance_Å": 1.4, "screening": 0.000958, "electrons": "36 σ, 37 π, 12 δ", "spin": 1, "S²": 0.79, "highest_filled_level_eV": -2.94, "dipole_D": 5.37, "next_configuration_eV": 0.12, "starts_tried": 36}, {"distance_Å": 1.5, "screening": 0.000506, "electrons": "36 σ, 37 π, 12 δ", "spin": 1, "S²": 0.8, "highest_filled_level_eV": -2.88, "dipole_D": 5.25, "next_configuration_eV": 0.19, "starts_tried": 38}, {"distance_Å": 1.6, "screening": 0.000199, "electrons": "36 σ, 37 π, 12 δ", "spin": 1, "S²": 0.79, "highest_filled_level_eV": -2.78, "dipole_D": 5.2, "next_configuration_eV": 0.28, "starts_tried": 34}, {"distance_Å": 1.8, "screening": -0.000139, "electrons": "36 σ, 37 π, 12 δ", "spin": 1, "S²": 0.78, "highest_filled_level_eV": -2.54, "dipole_D": 5.24, "next_configuration_eV": 0.02, "starts_tried": 34}, {"distance_Å": 2.0, "screening": -0.000286, "electrons": "37 σ, 36 π, 12 δ", "spin": 1, "S²": 0.76, "highest_filled_level_eV": -2.99, "dipole_D": 3.2, "spin_in_other_methods": {"Hartree–Fock": 3}, "next_configuration_eV": 0.17, "starts_tried": 32}]}, "convergence_with_the_basis": [{"distance_Å": 0.45, "r²SCAN_eV": {"double_zeta": 3177.7, "triple_zeta": 3111.4, "quadruple_zeta": 3096.4}, "triple_over_quadruple_in_%": 0.5}, {"distance_Å": 0.9, "r²SCAN_eV": {"double_zeta": 243.6, "triple_zeta": 237.9, "quadruple_zeta": 237.3}, "triple_over_quadruple_in_%": 0.3}, {"distance_Å": 1.3, "r²SCAN_eV": {"double_zeta": 29.52, "triple_zeta": 28.47, "quadruple_zeta": 28.13}, "triple_over_quadruple_in_%": 1.2}, {"distance_Å": 1.6, "r²SCAN_eV": {"double_zeta": 3.147, "triple_zeta": 2.853, "quadruple_zeta": 2.749}, "triple_over_quadruple_in_%": 3.8}], "against_VASP": {"about": "How close VASP's PAW files can come. These are other runs than those above: r²SCAN without spin and with Fermi smearing of 0.3 eV, for the pair and its atoms, so that both codes treat spin and occupations alike. The values are free energies. VASP had its PBE-made files, a cubic box of 11 Å and the stated cutoff. Its error is against PySCF with all electrons, and includes those of its frozen cores, its overlapping spheres, its cutoff and its box, and that of PySCF's basis. The box's reached 3.5% in tests with Cs, at 3 eV. VASP's error is given as a percentage only where the all-electron repulsion is over 3 eV. A null is a run that didn't converge or finish, as VASP's may not where its spheres overlap far.", "values": [{"distance_Å": 1.0, "all_electrons_eV": 138.9, "VASP_eV": {"Ni and La_s at 400 eV": 159.1, "Ni_pv and La at 400 eV": 138.3, "Ni_sv_GW and La_GW at 900 eV": 138.4}, "error_in_%": {"Ni and La_s at 400 eV": 14.6, "Ni_pv and La at 400 eV": -0.4, "Ni_sv_GW and La_GW at 900 eV": -0.4}}, {"distance_Å": 1.1, "all_electrons_eV": 82.07, "VASP_eV": {"Ni and La_s at 400 eV": 109.3, "Ni_pv and La at 400 eV": 92.38, "Ni_sv_GW and La_GW at 900 eV": 84.47}, "error_in_%": {"Ni and La_s at 400 eV": 33.2, "Ni_pv and La at 400 eV": 12.6, "Ni_sv_GW and La_GW at 900 eV": 2.9}}, {"distance_Å": 1.2, "all_electrons_eV": 48.53, "VASP_eV": {"Ni and La_s at 400 eV": 75.74, "Ni_pv and La at 400 eV": 60.25, "Ni_sv_GW and La_GW at 900 eV": 50.56}, "error_in_%": {"Ni and La_s at 400 eV": 56.1, "Ni_pv and La at 400 eV": 24.1, "Ni_sv_GW and La_GW at 900 eV": 4.2}}, {"distance_Å": 1.3, "all_electrons_eV": 28.06, "VASP_eV": {"Ni and La_s at 400 eV": 52.45, "Ni_pv and La at 400 eV": 36.71, "Ni_sv_GW and La_GW at 900 eV": 29.28}, "error_in_%": {"Ni and La_s at 400 eV": 86.9, "Ni_pv and La at 400 eV": 30.8, "Ni_sv_GW and La_GW at 900 eV": 4.3}}, {"distance_Å": 1.4, "all_electrons_eV": 15.29, "VASP_eV": {"Ni and La_s at 400 eV": 35.41, "Ni_pv and La at 400 eV": 20.49, "Ni_sv_GW and La_GW at 900 eV": 15.9}, "error_in_%": {"Ni and La_s at 400 eV": 131.6, "Ni_pv and La at 400 eV": 34.1, "Ni_sv_GW and La_GW at 900 eV": 4.0}}, {"distance_Å": 1.5, "all_electrons_eV": 7.292, "VASP_eV": {"Ni and La_s at 400 eV": 22.36, "Ni_pv and La at 400 eV": 10.12, "Ni_sv_GW and La_GW at 900 eV": 7.532}, "error_in_%": {"Ni and La_s at 400 eV": 206.6, "Ni_pv and La at 400 eV": 38.8, "Ni_sv_GW and La_GW at 900 eV": 3.3}}, {"distance_Å": 1.6, "all_electrons_eV": 2.356, "VASP_eV": {"Ni and La_s at 400 eV": 12.54, "Ni_pv and La at 400 eV": 3.8, "Ni_sv_GW and La_GW at 900 eV": 2.409}}, {"distance_Å": 1.8, "all_electrons_eV": -2.349, "VASP_eV": {"Ni and La_s at 400 eV": 1.212, "Ni_pv and La at 400 eV": -2.007, "Ni_sv_GW and La_GW at 900 eV": -2.354}}, {"distance_Å": 2.0, "all_electrons_eV": -3.777, "VASP_eV": {"Ni and La_s at 400 eV": -2.914, "Ni_pv and La at 400 eV": -3.667, "Ni_sv_GW and La_GW at 900 eV": -3.755}}, {"distance_Å": 2.2, "all_electrons_eV": -3.956, "VASP_eV": {"Ni and La_s at 400 eV": -3.779, "Ni_pv and La at 400 eV": -3.903, "Ni_sv_GW and La_GW at 900 eV": -3.921}}]}, "notes_on_the_results": {"doubts": ["The free Ni atom was run several times, for different pairs, and ended in determinants within 0.001 eV of each other, which differ in how its open shell is filled. Their highest filled levels run from -5.02 to -4.99 eV, so that level is unsure by 0.6%.", "At 1.1, 1.2 Å a coupled-cluster amplitude is over 0.25, so one determinant describes the pair poorly, and MP2 and CCSD(T) are less sure there.", "At 1.4, 1.5, 1.6, 1.8, 2 Å MP2 is over 1.5 eV and over 10% from CCSD(T), so its second order isn't enough there."]}, "run_times": ["a free atom's levels in PySCF, in r²SCAN and then Hartree–Fock, to choose its frozen core, 2 runs (1 atoms): 14 to 38 s each on 16 vCPUs (AMD EPYC).", "all-electron runs of a free atom in PySCF: a search of its configurations in r²SCAN, and then LDA, PBE0, ωB97M-V, Hartree–Fock, MP2 and CCSD(T), 2 runs (1 atoms): 80 to 1,109 s each on 16 vCPUs (AMD EPYC, Intel Xeon).", "all-electron runs of the pair at each distance in PySCF: a search of its configurations in r²SCAN, and then LDA, PBE0, ωB97M-V, Hartree–Fock, MP2 and CCSD(T) (2 atoms): 12,616 s on 32 vCPUs (AMD EPYC).", "a search of the pair's configurations, in all-electron Hartree–Fock in PySCF (2 atoms): 4,168 s on 16 vCPUs (AMD EPYC).", "all-electron runs of a free atom in PySCF, from each high-spin filling of its s and d orbitals: r²SCAN, LDA, PBE0, ωB97M-V, Hartree–Fock, MP2 and CCSD(T), 2 runs (1 atoms): 100 to 570 s each on 16 vCPUs (AMD EPYC).", "all-electron r²SCAN single points without spin in PySCF, of the pair and its atoms (2 atoms): 352 s on 16 vCPUs (Intel Xeon)."]}